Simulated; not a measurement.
{"formula": "Ca5Al3", "space_group": "I4/mcm", "property": "electric field gradients and quadrupole couplings", "method": {"name": "r²SCAN", "program": "dft", "known_error": "In our tests on 74 crystals, none a known magnet or with a U, 83 quadrupole couplings lay typically 10% from the measured ones, but small ones can be far off, and in four salts with nearly degenerate d orbitals Fe's Mössbauer splittings were mostly 1.6 to 3 times too large."}, "notes": ["The gradients are for atoms at rest. Vzz is the tensor's principal value of largest size. A coupling is the size of eQVzz/h, for the isotope's tabulated quadrupole moment Q (Stone, IAEA, INDC(NDS)-0833, 2021). A site's number counts its element's sites in the structure's order.", "The gradients are those of the magnetic state, whose order, uneven filling of the orbitals or slight distortion can give a site a gradient or an asymmetry that the structure's symmetry forbids. Where it makes a site's atoms differ, the largest is given. An NQR line leaves out the hyperfine field of that order, which would split it."], "caution": "Some of these results are doubtful; see the notes after them.", "structure": {"cell": {"a": 8.161, "c": 14.972}, "sites": [["Ca", "4c", 0, 0, 0], ["Ca", "16l", 0.1768, 0.6768, 0.1442], ["Al", "4a", 0, 0, 0.25], ["Al", "8h", 0.3897, 0.8897, 0]], "relaxed_in": "r²SCAN", "starting_structure": "a guess, made by putting other elements into another crystal's structure, and relaxing or resizing it with learned potentials"}, "values": {"sites": {"Ca1": {"Vzz_1e21_V_per_m2": 1.3, "asymmetry": 0.0, "isotope": "43Ca", "quadrupole_coupling_size_MHz": 1.29, "highest_NQR_line_MHz": 0.275}, "Ca2": {"Vzz_1e21_V_per_m2": 1.32, "asymmetry": 0.34, "isotope": "43Ca", "quadrupole_coupling_size_MHz": 1.3, "highest_NQR_line_MHz": 0.276}, "Al1": {"Vzz_1e21_V_per_m2": 0.67, "asymmetry": 0.0, "Vzz_axis": "along c (towards a neighbouring Ca)", "isotope": "27Al", "quadrupole_coupling_size_MHz": 2.37, "highest_NQR_line_MHz": 0.712}, "Al2": {"Vzz_1e21_V_per_m2": -2.47, "asymmetry": 0.22, "Vzz_axis": "at right angles to c (towards a neighbouring Al)", "isotope": "27Al", "quadrupole_coupling_size_MHz": 8.75, "highest_NQR_line_MHz": 2.6}}}, "ground_state": {"method": "r²SCAN", "program": "dft", "energy_above_hull_meV_per_atom": 33, "magnetic_order": "ferromagnetic", "kind_of_order_is_decided_in_this_method": false}, "notes_on_the_results": {"notes": ["At Al1, a coarser mesh of k-points changes the gradient by 6%.", "By Löwdin's projections, Al1's p orbital along the axis of Vzz holds 0.93 electrons, and the two across it 1.01 each on average; Al2's p orbital along the axis of Vzz holds 0.93 electrons, and the two across it 0.90 each on average. These counts move charge from anions to cations, so they compare only between sites with like neighbours, and to about 0.03 electron. In our tests an imbalance of under 0.2 electron followed the gradient poorly.", "At Ca1 and Ca2, a coarser mesh of k-points may change the gradient by up to a quarter, or by 0.04 × 10²¹ V/m² where it is small.", "The remaining notes are on the crystal's structure and ground state.", "The magnetic order is undecided, since no order with opposed spins was tried. DFT often gives a metal weak moments that the real one lacks, so this one's may not be real."]}, "run_times": {"this_property": ["r²SCAN single point with electric field gradients, 2 runs (16 atoms, spin-polarised): 37 s (200 k-points) and 87 s (432 k-points) on 16 vCPUs (AMD EPYC).", "r²SCAN single point (16 atoms, 200 k-points, spin-polarised): 48 s on 16 vCPUs (AMD EPYC).", "Together these used 46 vCPU-minutes."]}}